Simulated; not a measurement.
{"formula": "Sr5Ir2Zn5", "space_group": "C2/m", "property": "Bader charges", "method": {"name": "r²SCAN, with Bader's analysis of the density", "program": "our DFT code", "known_error": "In our tests on over 100 crystals, our DFT code's and VASP's mean charges of an element differed by 0.01 e in the median, and by about 0.3 e at most, in perchlorates, where our DFT code's match a calculation with all the electrons."}, "notes": ["Sites are numbered by element in the order of the structure's list, and are given only where an element's atoms differ by 0.05 e or more.", "A Bader charge is not an oxidation state: in a salt it's usually smaller, and in an alloy it also counts how the atoms share the space.", "Our own script averages the atoms' charges, and gives any maximum of the density on a bond between two like atoms of a non-metal or metalloid to those atoms.", "Electrons between the atoms, as in an electride, count as an atom's unless the density has a maximum there.", "The values leave out spin–orbit coupling."], "values": {"mean_charges_e": {"Sr": 1.31, "Ir": -1.64, "Zn": -0.65}, "charges_of_unlike_sites_e": {"Sr1": 1.35, "Sr2": 1.31, "Sr3": 1.29, "Zn1": -0.89, "Zn2": -0.34, "Zn3": -0.84}, "mean_basin_volumes_Å3": {"Sr": 21.5, "Ir": 32.3, "Zn": 30.7}}, "structure": {"cell": {"a": 16.307, "b": 4.281, "c": 12.063, "beta": 129.36}, "sites": [["Sr", "2a", 0, 0, 0], ["Sr", "4i", 0.3033, 0, 0.4229], ["Sr", "4i", 0.3847, 0, 0.1844], ["Ir", "4i", 0.3879, 0, 0.7415], ["Zn", "2c", 0, 0, 0.5], ["Zn", "4i", 0.0688, 0, 0.3177], ["Zn", "4i", 0.2928, 0, 0.8381]], "relaxed_in": "r²SCAN", "starting_structure": "a calculated one from the Alexandria database"}, "ground_state": {"method": "r²SCAN", "program": "our DFT code", "energy_above_hull_meV_per_atom": 48, "magnetic_order": "none"}, "run_times": {"this_property": ["Our DFT code, r²SCAN single point with Bader charges (12 atoms, 300 k-points): 27 s on 16 vCPUs (AMD EPYC)."]}}